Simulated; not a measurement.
{"formula": "PbO", "space_group": "Aem2", "property": "Raman spectrum", "method": {"name": "harmonic modes at Γ, from force constants by displacements in r²SCAN+rVV10, and Born charges and Raman tensors by perturbation theory in r²SCAN, with Placzek's formula for a powder's areas at 532 nm and 300 K, off resonance", "program": "The DFT code, with our own scripts for the modes, their symmetries and their areas", "known_error": "In our tests on 40 insulators, half of 110 measured Raman lines were met within 1.4%, and nine in ten within 7%; the line of largest area was the one that is measured strongest in 8 of 10 crystals (whose spectra we took from memory), and no efficiency was set against a measured one."}, "notes": ["Strongest means of largest area. Widths aren't calculated, and a narrow line may stand taller.", "Only a few kinds of bond are examined in naming a mode's motion, so it may also stretch others.", "The vibrations are calculated without spin–orbit coupling, which can shift them with such heavy atoms.", "Stability away from Γ wasn't calculated.", "The remaining notes are on the crystal's structure and ground state.", "The gap in r²SCAN+rVV10 is typically 20 to 30% too narrow, by our tests.", "With spin–orbit coupling a gap in r²SCAN+rVV10 is usually too narrow, so it needn't be nearer the real one than the gap without."], "caution": "Some of these results are doubtful; see the notes after them.", "structure": {"cell": {"a": 6.057, "b": 4.871, "c": 5.07}, "sites": [["Pb", "4c", 0.229, 0.25, 0], ["O", "4c", 0.1344, 0.25, 0.444]], "relaxed_in": "r²SCAN+rVV10", "starting_structure": "a calculated one from the Open Quantum Materials Database"}, "values": {"lines_allowed_by_symmetry": 9, "strongest_line_cm-1": 137, "strongest_line_percent_of_area": 44, "strongest_line_efficiency_1e-9_per_cm_per_sr": 1400, "total_efficiency_1e-9_per_cm_per_sr": 3100, "lines": [{"frequency_cm-1": 33, "symmetry": "B2", "area_percent_of_strongest": null, "kinetic_energy_and_motion": "O 93%; stretches Pb–O"}, {"frequency_cm-1": 47, "symmetry": "A2", "area_percent_of_strongest": null, "kinetic_energy_and_motion": "Pb 100%"}, {"frequency_cm-1": 65, "symmetry": "B1", "area_percent_of_strongest": 4, "kinetic_energy_and_motion": "Pb 100%"}, {"frequency_cm-1": 137, "symmetry": "A1", "area_percent_of_strongest": 100, "kinetic_energy_and_motion": "Pb 89%"}, {"frequency_cm-1": 193, "symmetry": "A1", "area_percent_of_strongest": 69, "kinetic_energy_and_motion": "O 82%, Pb 18%"}, {"frequency_cm-1": 285, "symmetry": "A2", "area_percent_of_strongest": 2, "kinetic_energy_and_motion": "O 100%; stretches Pb–O"}, {"frequency_cm-1": 300, "symmetry": "B1", "area_percent_of_strongest": 3, "kinetic_energy_and_motion": "O 99%"}, {"frequency_cm-1": 419, "symmetry": "A1", "area_percent_of_strongest": 46, "kinetic_energy_and_motion": "O 99%; stretches Pb–O"}, {"frequency_cm-1": 438, "symmetry": "B1", "area_percent_of_strongest": 3, "kinetic_energy_and_motion": "O 93%; stretches Pb–O"}], "optical_modes_by_where_symmetry_allows_them": {"Raman": "2A2", "Raman and infrared": "3A1 + 3B1 + B2"}, "mean_electronic_permittivity": 6.74}, "ground_state": {"method": "r²SCAN+rVV10", "program": "dft", "energy_above_hull_meV_per_atom": 36, "magnetic_order": "none"}, "notes_on_the_results": {"notes": ["Its lines under 50 cm⁻¹ aren't counted among the strongest, in the shares or in the efficiencies. They lie close to the laser's own line, and their areas go nearly as the inverse square of an unsure frequency. As calculated, and in percent of the strongest line above 50 cm⁻¹, those areas are 62 at 33 and under 1 at 47 cm⁻¹.", "The line at 193 cm⁻¹ is 69% as strong as the strongest, so the calculation's error could make them change places.", "In the vibration at 137 cm⁻¹, with the largest move of an atom taken as 0.1 Å, the first-order changes of length include −0.06 to +0.07 Å for Pb–O (2.22 to 2.52 Å long, and changing most at 2.32).", "With a least direct gap of only 2.31 eV in r²SCAN+rVV10, the Raman strengths are rough, and in our test a gap of 1.2 eV gave ZnO the wrong strongest line. They grow fast as a gap narrows, so any error in the gap shows in them, and a laser of 2.33 eV that is near the real gap, or above it, gives other strengths, by resonance.", "The polar mode at 33 cm⁻¹ is so soft that a small error in the forces would move it far.", "Polar modes are given at their transverse frequencies, with only the Raman area that is scattered within about 15 cm⁻¹ of those. Their longitudinal and oblique waves scatter at other frequencies, up to 533 cm⁻¹, and are left out of the lines, the total and the shares.", "The remaining notes are on the crystal's structure and ground state.", "In a separate calculation of its elastic constants at 0 K, a strain lowered the structure's energy, so it came out mechanically unstable. These values are for it undistorted.", "The crystal lies 36 meV per atom above another structure of this formula, a measured one (COD 9012701) in space group P4/nmm."]}, "run_times": {"this_property": ["r²SCAN+rVV10 finite-difference Γ-point phonons with their ground state (4 atoms, 192 k-points): 26 s on 16 vCPUs (Intel Xeon).", "r²SCAN DFPT permittivity and Born charges with their ground state (4 atoms, 192 k-points, further k-points of its own for the field's response): 45 s on 4 vCPUs (Intel Xeon).", "r²SCAN DFPT Raman tensors and χ⁽²⁾ with their ground state (4 atoms, 196 k-points, 847-point k-mesh for the density and further k-points of its own for the field's response): 82 s on 16 vCPUs (Intel Xeon).", "Together these used 32 vCPU-minutes."]}}